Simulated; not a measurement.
{"series": "Ions by the loss of NMe2 from MH2(NMe2)2, in the gas", "what_changes": "the central atom, M", "about": "These values are gathered from the members' own records, and the series may have further members that aren't given here. A pair of members is compared in the methods that have both. The methods disagree on it if two put it in opposite orders, each by more than any stated margin, and it's otherwise too close to tell if one is within that margin. Signs are counted likewise. A percentage is null where the mean size is within the margin. Agreement between methods doesn't show that they're right.", "quantities": [{"quantity": "the threshold at 0 K of dissociative attachment, with the electron on what is lost, in eV", "methods_and_checks": ["A threshold is the least energy that an electron has to bring for the parts at rest, with no barrier or resonance calculated, and a negative one means that the step gives out energy. Single points in PySCF, in a triple-zeta basis with diffuse functions (quadruple zeta for CCSD(T)), on ωB97X-D3(BJ) structures, with a shared spin–orbit shift and, unless the value is vertical, zero-point energy. A member may never have been made. Each ion has the lowest form that any start reached. Other isomers weren't searched for, and may lie lower. Thresholds of attachment aren't checked against measurements."], "members": [{"member": "e⁻ + SiH2(NMe2)2 → SiH2(NMe2) + NMe2⁻", "ωB97M-V": 3.52, "PBE0-D3(BJ)": 3.34, "r²SCAN-D4": 3.18, "B2GP-PLYP-D3(BJ)": 3.47, "CCSD(T)": 3.5}, {"member": "e⁻ + GeH2(NMe2)2 → GeH2(NMe2) + NMe2⁻", "ωB97M-V": 2.5, "PBE0-D3(BJ)": 2.42, "r²SCAN-D4": 2.24, "B2GP-PLYP-D3(BJ)": 2.57, "CCSD(T)": 2.59}, {"member": "e⁻ + SnH2(NMe2)2 → SnH2(NMe2) + NMe2⁻", "ωB97M-V": 1.99, "PBE0-D3(BJ)": 1.89, "r²SCAN-D4": 1.69, "B2GP-PLYP-D3(BJ)": 2.02, "CCSD(T)": 2.07}], "agreement": {"margin": 0.05, "all methods": {"on_each_member's_sign": {"agree": 3, "disagree": 0}, "on_each_pair's_order": {"agree": 3, "disagree": 0}}, "PBE0-D3(BJ) against ωB97M-V": {"on_each_member's_sign": {"agree": 3, "disagree": 0}, "on_each_pair's_order": {"agree": 3, "disagree": 0}, "mean_difference": -0.12, "mean_absolute_difference_as_percent_of_the_mean_size": 4.5, "mean_absolute_difference_in_changes_between_members_as_percent_of_their_mean_size": 6.5}, "r²SCAN-D4 against ωB97M-V": {"on_each_member's_sign": {"agree": 3, "disagree": 0}, "on_each_pair's_order": {"agree": 3, "disagree": 0}, "mean_difference": -0.3, "mean_absolute_difference_as_percent_of_the_mean_size": 11.2, "mean_absolute_difference_in_changes_between_members_as_percent_of_their_mean_size": 5.2}, "B2GP-PLYP-D3(BJ) against ωB97M-V": {"on_each_member's_sign": {"agree": 3, "disagree": 0}, "on_each_pair's_order": {"agree": 3, "disagree": 0}, "mean_difference": 0.0167, "mean_absolute_difference_as_percent_of_the_mean_size": 1.9, "mean_absolute_difference_in_changes_between_members_as_percent_of_their_mean_size": 7.8}, "CCSD(T) against ωB97M-V": {"on_each_member's_sign": {"agree": 3, "disagree": 0}, "on_each_pair's_order": {"agree": 3, "disagree": 0}, "mean_difference": 0.05, "mean_absolute_difference_as_percent_of_the_mean_size": 2.4, "mean_absolute_difference_in_changes_between_members_as_percent_of_their_mean_size": 7.2}}}, {"quantity": "the threshold at 0 K of dissociative ionisation, in eV", "methods_and_checks": ["A threshold is the least energy that an electron has to bring for the parts at rest, with no barrier or resonance calculated, and a negative one means that the step gives out energy. Single points in PySCF, in a triple-zeta basis with diffuse functions (quadruple zeta for CCSD(T)), on ωB97X-D3(BJ) structures, with a shared spin–orbit shift and, unless the value is vertical, zero-point energy. A member may never have been made. Each ion has the lowest form that any start reached. Other isomers weren't searched for, and may lie lower. The check that follows covers only the members that are marked as within it. On 16 measured thresholds of dissociative ionisation (of halomethanes, three hydrides and three carbonyls), ωB97M-V is off by a mean of 0.25 eV (2.1%), which passes the limit of 3% that was set beforehand, as do its trends."], "members": [{"member": "e⁻ + SiH2(NMe2)2 → SiH2(NMe2)⁺ + NMe2 + 2 e⁻", "ωB97M-V": 10.18, "PBE0-D3(BJ)": 10.12, "r²SCAN-D4": 10.0, "B2GP-PLYP-D3(BJ)": 10.13, "CCSD(T)": 10.24}, {"member": "e⁻ + GeH2(NMe2)2 → GeH2(NMe2)⁺ + NMe2 + 2 e⁻", "ωB97M-V": 9.42, "PBE0-D3(BJ)": 9.32, "r²SCAN-D4": 9.21, "B2GP-PLYP-D3(BJ)": 9.39, "CCSD(T)": 9.48}, {"member": "e⁻ + SnH2(NMe2)2 → SnH2(NMe2)⁺ + NMe2 + 2 e⁻", "ωB97M-V": 9.1, "PBE0-D3(BJ)": 8.95, "r²SCAN-D4": 8.85, "B2GP-PLYP-D3(BJ)": 9.04, "CCSD(T)": 9.15}], "agreement": {"margin": 0.05, "all methods": {"on_each_member's_sign": {"agree": 3, "disagree": 0}, "on_each_pair's_order": {"agree": 3, "disagree": 0}}, "PBE0-D3(BJ) against ωB97M-V": {"on_each_member's_sign": {"agree": 3, "disagree": 0}, "on_each_pair's_order": {"agree": 3, "disagree": 0}, "mean_difference": -0.103, "mean_absolute_difference_as_percent_of_the_mean_size": 1.1, "mean_absolute_difference_in_changes_between_members_as_percent_of_their_mean_size": 8.3}, "r²SCAN-D4 against ωB97M-V": {"on_each_member's_sign": {"agree": 3, "disagree": 0}, "on_each_pair's_order": {"agree": 3, "disagree": 0}, "mean_difference": -0.213, "mean_absolute_difference_as_percent_of_the_mean_size": 2.2, "mean_absolute_difference_in_changes_between_members_as_percent_of_their_mean_size": 6.5}, "B2GP-PLYP-D3(BJ) against ωB97M-V": {"on_each_member's_sign": {"agree": 3, "disagree": 0}, "on_each_pair's_order": {"agree": 3, "disagree": 0}, "mean_difference": -0.0467, "mean_absolute_difference_as_percent_of_the_mean_size": 0.5, "mean_absolute_difference_in_changes_between_members_as_percent_of_their_mean_size": 2.8}, "CCSD(T) against ωB97M-V": {"on_each_member's_sign": {"agree": 3, "disagree": 0}, "on_each_pair's_order": {"agree": 3, "disagree": 0}, "mean_difference": 0.0567, "mean_absolute_difference_as_percent_of_the_mean_size": 0.6, "mean_absolute_difference_in_changes_between_members_as_percent_of_their_mean_size": 0.9}}}, {"quantity": "the threshold at 0 K of dissociative attachment, with the electron on what remains, in eV", "methods_and_checks": ["A threshold is the least energy that an electron has to bring for the parts at rest, with no barrier or resonance calculated, and a negative one means that the step gives out energy. Single points in PySCF, in a triple-zeta basis with diffuse functions (quadruple zeta for CCSD(T)), on ωB97X-D3(BJ) structures, with a shared spin–orbit shift and, unless the value is vertical, zero-point energy. A member may never have been made. Each ion has the lowest form that any start reached. Other isomers weren't searched for, and may lie lower. Thresholds of attachment aren't checked against measurements."], "members": [{"member": "e⁻ + SiH2(NMe2)2 → SiH2(NMe2)⁻ + NMe2", "ωB97M-V": 2.82, "PBE0-D3(BJ)": 2.74, "r²SCAN-D4": 2.62, "B2GP-PLYP-D3(BJ)": 2.96, "CCSD(T)": 2.89}, {"member": "e⁻ + GeH2(NMe2)2 → GeH2(NMe2)⁻ + NMe2", "ωB97M-V": 1.41, "PBE0-D3(BJ)": 1.39, "r²SCAN-D4": 1.21, "B2GP-PLYP-D3(BJ)": 1.59, "CCSD(T)": 1.56}, {"member": "e⁻ + SnH2(NMe2)2 → SnH2(NMe2)⁻ + NMe2", "ωB97M-V": 0.57, "PBE0-D3(BJ)": 0.51, "r²SCAN-D4": 0.33, "B2GP-PLYP-D3(BJ)": 0.66, "CCSD(T)": 0.67}], "agreement": {"margin": 0.05, "all methods": {"on_each_member's_sign": {"agree": 3, "disagree": 0}, "on_each_pair's_order": {"agree": 3, "disagree": 0}}, "PBE0-D3(BJ) against ωB97M-V": {"on_each_member's_sign": {"agree": 3, "disagree": 0}, "on_each_pair's_order": {"agree": 3, "disagree": 0}, "mean_difference": -0.0533, "mean_absolute_difference_as_percent_of_the_mean_size": 3.3, "mean_absolute_difference_in_changes_between_members_as_percent_of_their_mean_size": 2.7}, "r²SCAN-D4 against ωB97M-V": {"on_each_member's_sign": {"agree": 3, "disagree": 0}, "on_each_pair's_order": {"agree": 3, "disagree": 0}, "mean_difference": -0.213, "mean_absolute_difference_as_percent_of_the_mean_size": 13.3, "mean_absolute_difference_in_changes_between_members_as_percent_of_their_mean_size": 1.8}, "B2GP-PLYP-D3(BJ) against ωB97M-V": {"on_each_member's_sign": {"agree": 3, "disagree": 0}, "on_each_pair's_order": {"agree": 3, "disagree": 0}, "mean_difference": 0.137, "mean_absolute_difference_as_percent_of_the_mean_size": 8.5, "mean_absolute_difference_in_changes_between_members_as_percent_of_their_mean_size": 4.0}, "CCSD(T) against ωB97M-V": {"on_each_member's_sign": {"agree": 3, "disagree": 0}, "on_each_pair's_order": {"agree": 3, "disagree": 0}, "mean_difference": 0.107, "mean_absolute_difference_as_percent_of_the_mean_size": 6.7, "mean_absolute_difference_in_changes_between_members_as_percent_of_their_mean_size": 3.6}}}]}